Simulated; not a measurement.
{"formula": "SrAl2SiO3N2", "space_group": "P2_12_12_1", "property": "piezoelectric response", "method": {"name": "r²SCAN, from the Berry phases and stresses of strained cells, the Born charges and the vibrations at Γ, at 0 K", "program": "dft", "known_error": "In our tests of r²SCAN on three crystals like wurtzite, d₃₃ was 2 to 20% from the measured one, and a soft crystal's coefficients, or those whose electrons' and atoms' parts largely cancel, can be much further off."}, "notes": ["The coefficients are the independent ones of one domain, in Voigt's notation, with x along a and y in the plane of a and b. e is for a held strain, and d for a free crystal.", "The remaining notes are on the crystal's structure and ground state.", "The gap in r²SCAN is typically 20 to 30% too narrow, by our tests."], "values": {"largest_longitudinal_e_C_per_m2": 0.18, "largest_longitudinal_d_pC_per_N": 1.4, "largest_shear_d_pC_per_N": 4.0, "size_of_hydrostatic_d_pC_per_N": 0.0, "largest_longitudinal_g_mV_m_per_N": 14.8, "largest_thickness_coupling_k2_percent": 0.1, "largest_shear_thickness_coupling_k2_percent": 1.0, "largest_clamped_film_e31f_C_per_m2": 0.26, "largest_harvesting_figure_GPa": 0.8, "e_C_per_m2": {"e14": 0.24, "e25": 0.25, "e36": -0.02}, "d_pC_per_N": {"d14": 3.5, "d25": 4.0, "d36": -0.3}, "elastic_constants_GPa": {"C11": 219, "C12": 87.1, "C13": 65.3, "C22": 257, "C23": 95.1, "C33": 183, "C44": 68.2, "C55": 62.5, "C66": 82.2}}, "structure": {"cell": {"a": 4.934, "b": 8.066, "c": 11.311}, "sites": [["Sr", "4a", 0.0155, 0.0429, 0.164], ["Al", "4a", 0.0032, 0.1632, 0.8382], ["Al", "4a", 0.0143, 0.4715, 0.0427], ["Si", "4a", 0.0031, 0.2979, 0.5747], ["O", "4a", 0.0452, 0.3466, 0.9169], ["O", "4a", 0.1276, 0.2084, 0.6955], ["O", "4a", 0.1517, 0.3689, 0.1679], ["N", "4a", 0.169, 0.9804, 0.9044], ["N", "4a", 0.21, 0.6565, 0.9922]], "relaxed_in": "r²SCAN", "starting_structure": "a calculated one from the Materials Project"}, "ground_state": {"method": "r²SCAN", "program": "dft", "energy_above_hull_meV_per_atom": 3, "magnetic_order": "none"}, "notes_on_the_results": {"notes": ["The longitudinal e is largest in size along (x, y, z) = (0.58, 0.58, 0.58), at +0.18 C/m². Of that, +0.18 comes from the electrons with the atoms held, and 0.00 from the atoms' shifts.", "A plate's most nearly longitudinal thickness vibration has a coupling k² of up to 0.1%, with the plate's normal along (x, y, z) = (0.57, 0.54, 0.62). Along it, the static permittivity with the cell held is 10.6, and the stiffness against stretching is 219 GPa. A shear thickness vibration's k² is up to 1.0%, with the normal along (x, y, z) = (0.71, 0.71, 0.00). Its motion is along (x, y, z) = (0.00, 0.00, 1.00), with an e of 0.25 C/m² in size and a stiffness at zero field of 65.4 GPa. The static permittivity along that normal is 10.7.", "In a film that its substrate holds in the plane, the transverse coefficient e₃₁,f, which is the charge on its faces for a stretch in the plane, is up to 0.26 C/m² in size, with the film's normal along (x, y, z) = (0.80, 0.34, 0.50). With that normal, e₃₁,f is −0.26 C/m² for a stretch along (x, y, z) = (−0.18, −0.66, 0.73), against +0.03 for one across that. Of the −0.26, −0.17 comes from the electrons with the atoms held, and −0.09 from the atoms' shifts, to which the vibration at 79 cm⁻¹ (39% O, 30% Sr and 18% N, by kinetic energy) gives −0.29. The harvesting figure e₃₁,f²/ε is up to 0.8 GPa, with the normal along b, where e₃₁,f is 0.25 C/m² in size and the film's relative permittivity is 9.4.", "In size, the largest longitudinal d is 1.4 pC/N, along (x, y, z) = (0.58, 0.58, 0.58). The largest voltage coefficient g of a plate with electrodes on its faces, which is d over the free crystal's permittivity, both along its normal, is 14.8 mV m/N, along (x, y, z) = (0.55, 0.60, 0.58). The largest shear coefficient of any cut is 4.0 pC/N in size, with the field along b, and the shear in the plane normal to the field. The crystal isn't polar, so an equal pressure on all sides gives no polarisation."]}, "run_times": {"this_property": ["r²SCAN DFPT Γ-point phonons, permittivity and Born charges with their ground state (36 atoms, 24 k-points, further k-points of its own for the field's response): 2.2 min on 16 vCPUs (AMD EPYC).", "r²SCAN single point with Berry-phase polarisation (36 atoms, 45 k-points): 1.8 min on 4 vCPUs (AMD EPYC).", "r²SCAN single point with Berry-phase polarisation, 6 runs (36 atoms, 45 k-points): 44 to 58 s each on 16 vCPUs (AMD EPYC), summing to 5.0 min.", "Together these used 2.0 vCPU-hours."]}}